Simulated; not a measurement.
{"formula": "Pb5Ge3O11", "space_group": "P3", "property": "the elastic constants, and the bulk, shear and Young's moduli", "method": {"name": "small strains, starting from the crystal as relaxed in SCAN", "program": "VASP 6.6.1", "run_in": "SCAN", "as_run": ["VASP strained the relaxed crystal, in SCAN."], "in_general": "The cell is strained slightly along each independent direction, its atoms are relaxed, and the elastic constants are read from the stresses, in the ground state's own method and magnetic order. The moduli are Hill's means for a dense polycrystal at 0 K. They say how a perfect crystal gives at first, and nothing of when it yields or breaks. Our DFT code, VASP or ABINIT gives the forces and stresses, and our own scripts fit the constants to them. Outside our DFT code they also relax the atoms, and they correct VASP's stress for its cutoff."}, "notes": ["VASP strained the relaxed crystal, in SCAN."], "caution": "Some of these results are doubtful; see the notes after them.", "values": {"bulk_modulus_in_GPa": null, "shear_modulus_in_GPa": null, "Young's_modulus_in_GPa": null}, "structure": {"cell": {"a": 10.258, "c": 10.699}, "sites": [["Pb", "1a", 0, 0, 0], ["Pb", "1a", 0, 0, 0.3284], ["Pb", "1a", 0, 0, 0.6523], ["Pb", "1b", "1/3", "2/3", 0.3256], ["Pb", "1b", "1/3", "2/3", 0.6666], ["Pb", "1b", "1/3", "2/3", 0.9916], ["Pb", "3d", 0.3941, 0.0611, 0.5099], ["Pb", "3d", 0.408, 0.0803, 0.1462], ["Pb", "3d", 0.4126, 0.339, 0.8472], ["Ge", "3d", 0.0548, 0.715, 0.1702], ["Ge", "3d", 0.0515, 0.3268, 0.8333], ["Ge", "3d", 0.0618, 0.7066, 0.4742], ["O", "3d", 0.0212, 0.6205, 0.3203], ["O", "3d", 0.0833, 0.8332, 0.8684], ["O", "3d", 0.1512, 0.5251, 0.831], ["O", "3d", 0.1705, 0.4215, 0.1585], ["O", "3d", 0.171, 0.1637, 0.4907], ["O", "3d", 0.1921, 0.144, 0.1619], ["O", "3d", 0.1961, 0.4581, 0.4775], ["O", "3d", 0.2879, 0.0423, 0.6929], ["O", "3d", 0.3573, 0.0954, 0.9445], ["O", "3d", 0.4316, 0.4207, 0.0607], ["O", "3d", 0.4376, 0.4276, 0.5847]], "relaxed_in": "SCAN", "starting_structure": "a measured one from the Crystallography Open Database"}, "notes_on_the_results": {"notes": ["Stiffness: no reliable result. Two cells with opposite strains lie on average 0.04 meV per atom lower than they would if their stress were linear in the strain, so the stresses give no reliable elastic constants. That happens where the atoms are about to shift off their places, and any strain of that kind tips them.", "A linear fit to the stresses all the same gives, in GPa, C₁₁ = 69.1, C₁₂ = 26.9, C₁₃ = 17.7, C₃₃ = 87.4, C₄₄ = 20.5, C₁₄ = 0.1, C₁₅ = −1.9 (atoms relaxed under strains of about 1%, x along a and y in the plane of a and b). Hill's mean of those gives a bulk modulus of 38.9 GPa and a shear modulus of 22.8 GPa. These numbers may be far off, and don't count as results."]}, "run_times": {"this_calculation": ["The learned potential PET-OMat, finite-difference Hessian to precondition DFT's relaxation, 5 runs (57 atoms): 23 to 62 s each on 4 vCPUs (AMD EPYC), summing to 4.4 min.", "VASP, SCAN relaxation in a fixed cell for the elastic constants, unconverged (57 atoms, 3×3×3 k-mesh, 26 steps): 6.1 h on 32 vCPUs (Intel Xeon).", "VASP, SCAN single point for the elastic constants (57 atoms, 3×3×3 k-mesh): 47 min on 32 vCPUs (AMD EPYC).", "VASP, SCAN relaxation in a fixed cell for the elastic constants, 4 runs (57 atoms, 3×3×3 k-mesh): from 51 min (3 steps) to 7.1 h (11 steps) on 32 vCPUs (AMD EPYC), summing to 17 h.", "Together these used 758 vCPU-hours."]}}